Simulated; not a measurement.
{"formula": "Am(BF4)3", "space_group": "P6_3/m", "property": "refractive index and optical absorption", "method": {"name": "r²SCAN by independent particles, moved to HSE06's gap, without excitons, local fields, phonons or spin–orbit coupling", "program": "dft", "known_error": "We have no test on magnets, and in our tests on 54 other crystals with direct gaps over 1.2 eV, it missed the refractive index measured below the gap by 3% on average."}, "notes": ["Spin–orbit coupling, which is left out, splits a partly filled f shell, and may change the gap and this spectrum markedly.", "The onsets share the error of HSE06's gap. We have no test on such magnets, and in our tests on four magnetic dioxides of actinides HSE06 missed the measured gap by 0.3 eV on average.", "Coordinates of k are in the reciprocal axes of the conventional cell.", "The remaining notes are on the crystal's structure and ground state.", "Nearly all the compounds of Am from which the hull is built are copies of like elements' compounds, so a missing competing phase is likelier than usual.", "A partly filled 5f shell has several states in r²SCAN, and a calculation can end in one that is up to 0.1 eV per atom above the lowest, with another gap and another ranking of the magnetic orders. In our tests against measurement, r²SCAN bound trivalent americium too weakly, by about 0.8 eV for each Am atom, and tetravalent by 0.4. So it can make americium divalent where it really isn't.", "The ground state's moments on americium are the spins alone, without the orbital moments that spin–orbit coupling brings. In trivalent americium, the usual kind, the orbital moment cancels the spin, so americium may really have no moment.", "r²SCAN puts the filled 5f levels of americium too high and the empty ones too low, so the real gap may be much wider than r²SCAN's, as it was by 1.5 to 2 eV in our tests of three dioxides.", "The ground state's two gaps alone don't show whether spin–orbit coupling has inverted the bands.", "With spin–orbit coupling a gap in r²SCAN is usually too narrow, unless the bands are inverted, so it needn't be nearer the real one than the gap without.", "r²SCAN can choose the wrong magnetic order, or give one to a crystal that really has none."], "caution": "Some of these results are doubtful; see the notes after them.", "structure": {"cell": {"a": 8.999, "c": 5.812}, "sites": [["Am", "2c", "1/3", "2/3", 0.25], ["B", "6h", 0.384, 0.0929, 0.25], ["F", "6h", 0.0264, 0.472, 0.25], ["F", "6h", 0.2136, 0.0145, 0.25], ["F", "12i", 0.2006, 0.7427, 0.5535]], "relaxed_in": "r²SCAN", "starting_structure": "a guess, made by putting other elements into another crystal's structure, with its cell estimated from like compounds, by learned potentials and a fit to DFT's volumes"}, "values": {"refractive_index_at_long_wavelengths": 1.38, "electronic_permittivity": 1.92, "refractive_index_at_589_nm": 1.39, "birefringence_at_long_wavelengths": 0.003, "birefringence_at_589_nm": 0.003, "abbe_number": 120, "onset_of_direct_absorption_at_1_per_μm_eV": 6.2, "onset_above_band_gap_eV": 2.45, "onset_of_direct_absorption_at_10_per_μm_eV": 9.77, "direct_absorption_at_589_nm_per_μm": 0, "efficiency_of_an_ideal_solar_cell_0.5_μm_thick_by_direct_absorption_percent": 0.1}, "ground_state": {"method": "r²SCAN", "program": "dft", "energy_above_hull_meV_per_atom": 0, "magnetic_order": "ferromagnetic", "kind_of_order_is_decided_in_this_method": false}, "notes_on_the_results": {"notes": ["Every transition is moved up by 2.94 eV, which makes the least direct gap 3.76 eV, as in HSE06. That is also its band gap, to within 0.02 eV.", "The transition across r²SCAN's least direct gap, at a point near k = (0.06, 0.44, 0.31), is forbidden or nearly so: its Kane energy 2|p|²/m is under 0.01 eV. No transition at that point up to 3.0 eV higher has a mean Kane energy of 1 eV.", "Direct absorption that is under 1 per μm, but can still matter in a thick piece, begins at the least direct gap of 3.76 eV.", "Some polarisation reaches 1 per μm at 3.76 eV, but from 4.56 to 6.19 eV none does, and only at 6.21 eV do they all. By axis, it is first reached at 6.20 eV across c and 3.76 eV along c. In between, the strongest absorption falls back to 0.00 per μm, at 4.01 eV.", "Up to 11 eV, the mean ε₂, smoothed by 0.1 eV, has peaks of 0.13 at 6.3 eV, 0.77 at 10.0 eV and 1.3 at 10.7 eV.", "The shift exceeds the gap that it corrects, so the strength of the absorption near the edge is uncertain. Where that absorption is strong, the index is uncertain too, even at long wavelengths. In a magnet one shift for all transitions is crude, and those within an ion's own shell, which colour many such crystals, are missing. Its magnetic order, with its orbitals, has less symmetry than the given structure, and so adds to any difference between polarisations. Domains, or warmth, would average that part out. With Am, spin–orbit coupling could lower the edge by anything from almost nothing to about 1.2 eV, and no value from this spectrum is corrected for that. If p, d or f levels of Am form a band edge, spin–orbit coupling mixes them, which can brighten a weak or forbidden transition, though not one that parity forbids, and can shrink the spread between polarisations. r²SCAN misplaces the f levels of Am, so the transitions from or to them are unreliable.", "A weaker band lies below the main absorption, and the onset at 1 per μm may be either's.", "The remaining notes are on the crystal's structure and ground state.", "The magnetic order is undecided, since the lowest states are too close to rank with confidence.", "A distortion to a lower symmetry strains the crystal by up to 0.4% and shifts atoms by up to 0.03 Å, which is averaged out in the structure that is given."]}, "run_times": {"this_property": ["HSE06 single point with band energies, 2 runs (32 atoms, 24 k-points, bands at 6 k-points, spin-polarised): 13 to 14 min each on 16 vCPUs (Intel Xeon).", "PBEsol+U single point, 2 runs (32 atoms, 9 k-points, spin-polarised): 14 to 53 s each on 4 vCPUs (Intel Xeon).", "PBEsol+U search for the lowest filling of the orbitals (32 atoms, 9 k-points, spin-polarised, light settings): 3.2 min on 4 vCPUs (Intel Xeon).", "r²SCAN single point with independent-particle optics, 2 runs (32 atoms, 120 k-points, spin-polarised): 2.2 min (1 k-point for the optics, 65 empty bands) and 50 min (114 empty bands, k·p interpolation between the k-points) on 16 vCPUs (Intel Xeon).", "Together these used 21 vCPU-hours."]}}